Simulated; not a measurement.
{"formula": "TbPtSb", "space_group": "F-43m", "property": "Bader charges", "method": {"name": "r²SCAN, with Bader's analysis of the density", "program": "our DFT code", "known_error": "In our tests on ten compounds of lanthanides with 4f in the core, our DFT code's charge on the lanthanide was 0.03 to 0.08 e higher than VASP's, and no other element's differed by more."}, "notes": ["A Bader charge is not an oxidation state: in a salt it's usually smaller, and in an alloy it also counts how the atoms share the space.", "Our own script averages the atoms' charges, and gives any maximum of the density on a bond between two like atoms of a non-metal or metalloid to those atoms.", "The values leave out spin–orbit coupling.", "The remaining notes are on the crystal's structure and ground state.", "Tb is calculated as trivalent, with its 4f electrons held in the core, so their moment and levels are left out. Its PAW file is pslibrary's, regenerated with an added f projector that was set by agreement with VASP.", "The ground state's band edges weren't searched for again with spin–orbit coupling, so its gap with that may be too wide. The ground state's two gaps alone don't show whether spin–orbit coupling has inverted the bands.", "With spin–orbit coupling a gap in r²SCAN is usually too narrow, unless the bands are inverted, so it needn't be nearer the real one than the gap without.", "The ground state's values with spin–orbit coupling are our DFT code's without it, plus the changes that VASP finds in r²SCAN, since our DFT code can't add it with our PAW files that hold 4f electrons in the core."], "caution": "The crystal's structure or ground state is in some doubt; see the notes after the results.", "values": {"mean_charges_e": {"Tb": 1.65, "Pt": -1.41, "Sb": -0.24}, "mean_basin_volumes_Å3": {"Tb": 17.1, "Pt": 26.0, "Sb": 28.5}}, "structure": {"cell": {"a": 6.59}, "sites": [["Tb", "4a", 0, 0, 0], ["Pt", "4c", 0.25, 0.25, 0.25], ["Sb", "4b", 0.5, 0.5, 0.5]], "relaxed_in": "r²SCAN", "starting_structure": "a calculated one from the Materials Project"}, "ground_state": {"method": "r²SCAN", "program": "our DFT code", "energy_above_hull_meV_per_atom": 0, "magnetic_order_without_4f_moments": "none"}, "notes_on_the_results": {"notes": ["The remaining notes are on the crystal's structure and ground state.", "Without spin–orbit coupling, a narrow gap in r²SCAN of a compound of Sb, Te, Hg or Tl can be too wide as well as too narrow."]}, "run_times": {"this_property": ["Our DFT code, r²SCAN single point with Bader charges (3 atoms, 8×8×8 k-mesh): 5 s on 4 vCPUs (AMD EPYC)."]}}